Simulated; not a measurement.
{"formula": "Mg6RhSn2", "space_group": "P-62m", "property": "Mössbauer parameters", "of": {"nucleus": "119Sn"}, "method": {"name": "r²SCAN", "program": "dft", "known_error": "In our tests its isomer shifts missed 27 measured ones by 0.12 mm/s on average, and its splittings were typically a quarter off, and too large for tin(II)."}, "notes": ["The parameters are for atoms at rest. Velocities are for the γ ray of 23.87 keV. The splitting has the sign of eQVzz, for the excited level's tabulated quadrupole moment Q of −132 mb (Stone, IAEA, INDC(NDS)-0833, 2021).", "The isomer shift is against CaSnO₃ or SnO₂, from the density at the nucleus by a straight line that is fitted to the measured shifts of 27 sites. How well it ranks similar crystals hasn't been tested.", "Spin–orbit coupling is left out, which can move the gradients at and beside Sn. In our tests it moved some heavy elements' by next to nothing, and Bi's in Bi₂Se₃ by over half."], "structure": {"cell": {"a": 8.032, "c": 3.366}, "sites": [["Mg", "3f", 0.3576, 0, 0], ["Mg", "3g", 0.7462, 0, 0.5], ["Rh", "1a", 0, 0, 0], ["Sn", "2d", "1/3", "2/3", 0.5]], "relaxed_in": "r²SCAN", "starting_structure": "a calculated one from the Alexandria database"}, "values": {"sites": {"Sn": {"isomer_shift_mm_per_s": 2.13, "quadrupole_splitting_mm_per_s": -1.82, "Vzz_1e21_V_per_m2": 21.9, "asymmetry": 0, "Vzz_axis": "along c (towards a neighbouring Sn)"}}}, "ground_state": {"method": "r²SCAN", "program": "dft", "energy_above_hull_meV_per_atom": 41, "magnetic_order": "none"}, "notes_on_the_results": {"notes": ["By Löwdin's projections, Sn's valence shell holds 1.77 s and 3.96 p electrons, of which the p orbital along the axis of Vzz holds 0.99 electrons, and the two across it 1.48 each on average. These counts move charge from anions to cations, so they compare only between sites with like neighbours, and to about 0.03 electron. In our tests such counts followed large changes of a gradient, but not always those of about 10%. In a few test crystals an s electron was worth about +3.6 mm/s of shift, and a p electron −0.4."]}, "run_times": {"this_property": ["r²SCAN single point with electric field gradients (9 atoms, 2,400 k-points): 16 s on 16 vCPUs (AMD EPYC).", "r²SCAN single point with electric field gradients (9 atoms, 1,216 k-points): 35 s on 4 vCPUs (AMD EPYC).", "r²SCAN single point (9 atoms, 540 k-points): 28 s on 4 vCPUs (AMD EPYC).", "Together these used 8.5 vCPU-minutes."]}}